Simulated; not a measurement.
{"formula": "CaMgAuGa", "space_group": "Amm2", "property": "electric field gradients and quadrupole couplings", "method": {"name": "r²SCAN", "program": "dft", "known_error": "These runs use's own PAW data, which differ from the ground state's."}, "notes": ["The gradients are for atoms at rest. Vzz is the tensor's principal value of largest size. A coupling is the size of eQVzz/h, for the isotope's tabulated quadrupole moment Q (Stone, IAEA, INDC(NDS)-0833, 2021). A site's number counts its element's sites in the structure's order.", "Spin–orbit coupling is left out, which can move the gradients at and beside Au. In our tests it moved some heavy elements' by next to nothing, and Bi's in Bi₂Se₃ by over half."], "caution": "Some of these results are doubtful; see the notes after them.", "values": {"sites": {"Ca1": {"Vzz_1e21_V_per_m2": 2.23, "asymmetry": 0.87, "isotope": "43Ca", "quadrupole_coupling_size_MHz": 2.2, "highest_NQR_line_MHz": 0.433}, "Ca2": {"Vzz_1e21_V_per_m2": 3.45, "asymmetry": 0.48, "isotope": "43Ca", "quadrupole_coupling_size_MHz": 3.4, "highest_NQR_line_MHz": 0.711}, "Mg": {"Vzz_1e21_V_per_m2": -1.3, "asymmetry": 0.72, "isotope": "25Mg", "quadrupole_coupling_size_MHz": 6.24, "highest_NQR_line_MHz": 1.73}, "Au1": {"Vzz_1e21_V_per_m2": 14.3, "asymmetry": 0.59, "Vzz_axis": "along c (towards a neighbouring Ca)", "isotope": "197Au", "quadrupole_coupling_size_MHz": 189, "highest_NQR_line_MHz": 99.7}, "Au2": {"Vzz_1e21_V_per_m2": -19.8, "asymmetry": 0.9, "Vzz_axis": "along b", "isotope": "197Au", "quadrupole_coupling_size_MHz": 262, "highest_NQR_line_MHz": 148}, "Ga": {"Vzz_1e21_V_per_m2": -2.91, "asymmetry": 0.7, "isotope": "69Ga", "quadrupole_coupling_size_MHz": 12.0, "highest_NQR_line_MHz": 6.48}}}, "structure": {"cell": {"a": 7.571, "b": 4.389, "c": 10.345}, "sites": [["Ca", "2a", 0, 0, 0], ["Ca", "2b", 0.5, 0, 0.1361], ["Mg", "4c", 0.1999, 0, 0.717], ["Au", "2a", 0, 0, 0.2887], ["Au", "2b", 0.5, 0, 0.8548], ["Ga", "4c", 0.309, 0, 0.4267]], "relaxed_in": "r²SCAN", "starting_structure": "a calculated one from the Open Quantum Materials Database"}, "ground_state": {"method": "r²SCAN", "program": "dft", "energy_above_hull_meV_per_atom": 65, "magnetic_order": "none"}, "notes_on_the_results": {"notes": ["By Löwdin's projections in the DFT code, Au1's d orbitals hold 9.69 electrons, and dxy + dx²−y² − (dxz + dyz)/2 − dz² is +0.01, with z along the axis of Vzz; Au2's d orbitals hold 9.61 electrons, and dxy + dx²−y² − (dxz + dyz)/2 − dz² is +0.06, with z along the axis of Vzz. These counts move charge from anions to cations, so they compare only between sites with like neighbours, and to about 0.03 electron. A positive imbalance makes Vzz more positive, but uneven p orbitals, which aren't counted, often outweigh it.", "The gradient at Au1 and Au2 is less sure than the known error says. Those of linear gold(I) were 11 to 38% too small, and those of square-planar gold(III) up to 1.9 mm/s off, most of all where the measured one is near zero.", "At Ca1, Ca2, Mg and Ga, a coarser mesh of k-points may change the gradient by up to a quarter, or by 0.04 × 10²¹ V/m² where it is small.", "Where the asymmetry is near 1, Vzz's sign and axis say little."]}, "run_times": {"this_property": ["r²SCAN single point with electric field gradients (8 atoms, 2,240 k-points): 2.1 min on 4 vCPUs (Intel Xeon).", "r²SCAN single point with electric field gradients on a coarser k-mesh as a check (8 atoms, 1,080 k-points): 71 s on 4 vCPUs (Intel Xeon).", "r²SCAN single point (8 atoms, 540 k-points): 37 s on 4 vCPUs (Intel Xeon).", "Together these used 15 vCPU-minutes."]}}